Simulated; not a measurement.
{"formula": "Mn3Cr3Sb2O16", "space_group": "Cm", "property": "relaxed structure and formation energy", "method": {"name": "r²SCAN+U (U = 1.7 eV on Mn and 1 eV on Cr)", "program": "dft", "known_error": "On oxides and halides with a U in our tests, it missed measured formation enthalpies by 0.03 eV per atom and volumes by 1% on average. Its competing phases and elements may have used any of our builds. Put on one zero, their energies agreed within 0.13 meV per atom in nine of ten, but about one magnetic run in fifty ended in another state."}, "notes": ["A learned potential took the relaxation's first steps, and DFT finished it. No distortion of lower symmetry was looked for, except any that an order of spins or orbitals brings, so the crystal may be unstable against one.", "The values with spin–orbit coupling rest on a further run, with no atom moved and the spins started along c. All the others leave it out.", "The hull is built from a list of measured and predicted phases of these elements, in the same method. Most of those were relaxed by a learned potential and then loosely by DFT, which in a few left the potential's cell as it was.", "The energies of the metals with a U, and of O₂, F₂ and Cl₂, each have a shift that is fitted to measured formation enthalpies.", "A label such as Mn1 counts that element's sites, in the structure's order.", "The formation energy is relative to Mn's fitted energy, Cr's fitted energy, rhombohedral Sb and O₂'s fitted energy.", "In our tests on oxides, the gap in r²SCAN with a U missed measured ones by 0.5 eV on average, and was about as often too wide as too narrow.", "r²SCAN+U can choose the wrong magnetic order, or give one to a crystal that really has none."], "caution": "Some of these results are doubtful; see the notes after them.", "structure": {"cell": {"a": 10.054, "b": 5.785, "c": 9.126, "beta": 91.18}, "sites": [["Mn", "2a", 0, 0, 0], ["Mn", "4b", 0.0867, 0.2519, 0.496], ["Cr", "2a", 0.3395, 0, 0.4953], ["Cr", "4b", 0.2534, 0.2552, 0.9932], ["Sb", "2a", 0.5021, 0, 0.2172], ["Sb", "2a", 0.8371, 0, 0.7165], ["O", "2a", 0.0059, 0, 0.6073], ["O", "2a", 0.1645, 0, 0.3985], ["O", "2a", 0.1682, 0, 0.9082], ["O", "2a", 0.3343, 0, 0.1104], ["O", "2a", 0.511, 0, 0.6003], ["O", "2a", 0.6523, 0, 0.3752], ["O", "2a", 0.6905, 0, 0.8662], ["O", "2a", 0.8406, 0, 0.1019], ["O", "4b", 0.0863, 0.2492, 0.1081], ["O", "4b", 0.2521, 0.2469, 0.6092], ["O", "4b", 0.4133, 0.2819, 0.8732], ["O", "4b", 0.4348, 0.2243, 0.3712]], "relaxed_in": "r²SCAN+U (U = 1.7 eV on Mn and 1 eV on Cr)", "before_relaxation": {"source": "a calculated one from the Materials Project", "space_group": "Cm", "cell": {"a": 10.226, "b": 5.893, "c": 9.243, "beta": 91}, "sites": [["Mn", "2a", 0, 0, 0], ["Mn", "4b", 0.0857, 0.252, 0.4965], ["Cr", "2a", 0.3386, 0, 0.4961], ["Cr", "4b", 0.2534, 0.255, 0.9942], ["Sb", "2a", 0.5015, 0, 0.2174], ["Sb", "2a", 0.8359, 0, 0.7168], ["O", "2a", 0.0046, 0, 0.6079], ["O", "2a", 0.1642, 0, 0.3996], ["O", "2a", 0.1682, 0, 0.9087], ["O", "2a", 0.3345, 0, 0.111], ["O", "2a", 0.5096, 0, 0.6001], ["O", "2a", 0.6511, 0, 0.3745], ["O", "2a", 0.6907, 0, 0.867], ["O", "2a", 0.8407, 0, 0.1021], ["O", "4b", 0.0861, 0.2493, 0.1093], ["O", "4b", 0.2514, 0.2476, 0.6099], ["O", "4b", 0.4126, 0.2827, 0.8724], ["O", "4b", 0.4337, 0.2236, 0.3708]]}}, "values": {"formation_energy_eV_per_atom": -1.859, "energy_above_hull_meV_per_atom": 88, "band_gap_eV": 0.09, "gap_is_direct": false, "least_direct_gap_eV": 0.34, "density_g_per_cm3": 5.13, "volume_Å3_per_atom": 11.06, "magnetic_order": "ferromagnetic", "kind_of_order_is_decided_in_this_method": false, "net_moment_μB_per_formula_unit": 17.0, "formation_energy_with_spin_orbit_eV_per_atom": -1.855, "band_gap_with_spin_orbit_eV": 0.09, "dimensions_of_bonding": 3, "is_polar": true, "nearest_neighbours_Å": {"Cr–O": 1.87, "Mn–O": 1.87, "Sb–O": 1.93}, "neighbours": {"Mn1 and Mn2": "6 O at 1.87 to 1.96 Å [MnO₆ octahedron, angles 80 to 99°]", "Cr1": "6 O (1 at 1.95, 1 at 1.96 and 4 at 1.98 Å) [CrO₆ octahedron, angles 80 to 101°]", "Cr2": "6 O at 1.87 to 2.00 Å [CrO₆ octahedron, angles 79 to 102°]", "Sb1 and Sb2": "6 O at 1.93 to 2.07 Å [SbO₆ octahedron, angles 76 to 97°]", "O1 and O6": "2 Mn at 1.93 to 1.96 Å and 1 Sb at 1.99 to 2.07 Å", "O2 and O5": "2 Mn at 1.89 Å and 1 Cr at 1.95 to 1.96 Å", "O3 and O8": "2 Cr at 1.87 to 1.93 Å and 1 Mn at 1.87 to 1.90 Å", "O4 and O7": "1 Sb at 1.93 to 2.03 Å and 2 Cr at 1.93 to 1.99 Å", "O9, O10, O11 and O12": "1 Mn at 1.89 to 1.94 Å, 1 Sb at 1.95 to 2.04 Å and 1 Cr at 1.97 to 2.00 Å"}, "shortest_distances_of_other_pairs_Å": {"Cr–Cr": 2.83, "Mn–Cr": 2.85, "Mn–Mn": 2.87, "Mn–Sb": 3.03, "Cr–Sb": 3.03}, "lowest_mixture_of_other_formulas": [{"formula": "CrSbO4", "space_group": "I4_1md", "share_of_atoms": 0.5, "formation_energy_eV_per_atom": -1.996, "structure_is_by_analogy": true}, {"formula": "MnO2", "space_group": "P4_2/mnm", "share_of_atoms": 0.375, "formation_energy_eV_per_atom": -1.836, "structure_is_from": "the Materials Project"}, {"formula": "CrO2", "space_group": "P4_2/mnm", "share_of_atoms": 0.125, "formation_energy_eV_per_atom": -2.077, "structure_is_from": "the Materials Project"}], "energy_above_that_mixture_meV_per_atom": 88}, "notes_on_the_results": {"notes": ["Through its 6 O, Mn1 shares edges with 4 Cr and 1 Sb, and corners with 2 Sb. Through its 6 O, Mn2 shares edges with 2 Mn, 2 Cr and 1 Sb, and corners with 2 Sb. Through its 6 O, Cr1 shares edges with 4 Mn and 1 Sb, and corners with 2 Sb. Through its 6 O, Cr2 shares edges with 2 Mn, 2 Cr and 1 Sb, and corners with 2 Sb. Through its 6 O, Sb1 shares edges with 2 Mn and 1 Cr, and corners with 2 Mn and 4 Cr. Through its 6 O, Sb2 shares edges with 1 Mn and 2 Cr, and corners with 4 Mn and 2 Cr.", "No other structure of this formula was found to lie lower.", "The magnetic order is undecided, since the lowest states are too close to rank with confidence.", "Occupations of the d shells' natural orbitals, out of 1 for each spin, with U = 1 eV on Cr and 1.7 eV on Mn: Mn1, majority 0.99 × 3, 0.53, 0.51 and minority 0.31, 0.30, 0.13, 0.11, 0.10; Mn2, majority 0.99 × 3, 0.53, 0.51 and minority 0.32, 0.29, 0.13, 0.11, 0.10; Cr1, majority 0.97 × 2, 0.95, 0.32, 0.31 and minority 0.25, 0.24, 0.10, 0.08 × 2; Cr2, majority 0.97, 0.96, 0.74, 0.36, 0.34 and minority 0.28, 0.26, 0.13, 0.10, 0.09.", "The electrons with a U may settle in several states, and this is the lowest that a search found in this cell.", "The band gap is indirect, from the zone-boundary point k = (0.5, 0.5, 0) to Γ. Both edges of the gap belong to the majority spin. The least direct gap within one spin lies at the zone-boundary point k = (0.5, 0.5, 0). Here k is in the reciprocal axes of the conventional cell.", "Spin–orbit coupling changes the gap by at most a third, and on average narrows the direct gaps by under a third of the least one, so the bands are taken not to be inverted by it."]}, "run_times": {"relaxation_and_ground_state": ["The learned potential PET-OMat, first guess at the structure, which DFT may not use (24 atoms): 14 s on 4 vCPUs (AMD EPYC).", "r²SCAN+U single point, 12 runs (24 atoms, spin-polarised): from 21 s (24 k-points, light settings) to 68 s (36 k-points) on 4 vCPUs (AMD EPYC), summing to 8.3 min.", "r²SCAN+U single point, 62 runs: from 16 s (24 atoms, 108 k-points, spin-polarised, light settings) to 3.1 min (24 atoms, 384 k-points, spin-polarised) on 16 vCPUs, summing to 50 min.", "r²SCAN+U search for the lowest filling of the orbitals, 2 runs (24 atoms, 16 k-points, spin-polarised, light settings): 42 s to 3.8 min each on 4 vCPUs (AMD EPYC).", "r²SCAN+U relaxation, 5 runs (spin-polarised): from 88 s (24 atoms, 160 k-points, 7 steps) to 6.9 min (48 atoms, 80 k-points, 11 steps) on 16 vCPUs (AMD EPYC), summing to 20 min.", "r²SCAN+U single point with band energies, 3 runs (24 atoms, spin-polarised): from 36 s (108 k-points, bands at 16 k-points) to 2.7 min (384 k-points, bands at 242 k-points) on 16 vCPUs (AMD EPYC), summing to 4.4 min.", "r²SCAN+U+SOC single point with band energies, 2 runs (24 atoms, 108 k-points): 88 s (with a search for the band edges over many further k-points) and 97 s (bands at 16 k-points) on 16 vCPUs (AMD EPYC).", "Together these used 22 vCPU-hours."]}}